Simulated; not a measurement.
{"formula": "Ta3N5", "space_group": "Cmcm", "property": "point defect", "of": {"defect": "Si on Ta's site", "site": ["Ta", "8f", 0, 0.1334, 0.56]}, "method": {"name": "r²SCAN supercell at one k-point, searched from several starting structures in PBEsol, relaxed in VASP, given its energies by single points in our DFT code, corrected for its size, and set against HSE06's band edges, with VASP's changes of energy in a larger supercell of 160 atoms", "program": "VASP 6.6.1 for the supercells' structures, with our DFT code for their energies, our DFT code for the band edges and the permittivity, and pydefect 0.10.1 for the correction", "known_error": "Twenty-four acceptors' levels were 0.26 eV from measured ones on average, and mostly too deep; formation energies were 0.5 eV off for Schottky and Frenkel pairs, nearly all in halides, and a like calculation of neutral oxygen vacancies was 0.8 eV off; those tests had no larger supercell, with which 21 acceptors' error fell from 0.22 to 0.16 eV. All those tests but the oxygen vacancies' had VASP's energies for the supercells, and not our DFT code's. The cells weren't relaxed again in our DFT code, which would usually change the energies only slightly."}, "notes": ["This Si has no valence electron left to give once the defect's charge is −1, so at +3 the further holes are on the host's atoms. Only the nearest neighbours are listed, so longer bonds may be left out. An element's sites are numbered in the order in which the structure lists them.", "The remaining notes are on the crystal's structure and ground state.", "The gap in r²SCAN is typically 20 to 30% too narrow, by our tests."], "caution": "Some of these results are doubtful; see the notes after them.", "structure": {"cell": {"a": 3.873, "b": 10.26, "c": 10.296}, "sites": [["Ta", "4c", 0, 0.1968, 0.25], ["Ta", "8f", 0, 0.1334, 0.56], ["N", "4c", 0, 0.7631, 0.25], ["N", "8f", 0, 0.047, 0.1188], ["N", "8f", 0, 0.3079, 0.0741]], "relaxed_in": "r²SCAN", "starting_structure": "a measured one from the Crystallography Open Database"}, "values": {"host_band_gap_eV": 2.24, "stable_charges": [3, -1], "further_charges_may_be_stable": true, "transition_levels": [{"charges": "+3/-1", "above_valence_band_eV": 1.02, "below_conduction_band_eV": 1.22}], "formation_energy_with_fermi_level_at_valence_band_top_eV": {"+3": 0.0, "+2": 1.08, "+1": 2.48, "-1": 4.08}, "formation_energy_with_fermi_level_in_mid_gap_eV": 2.96, "growth_for_these_energies": {"chemical_potentials_from_elements_at_0_K_eV": {"Si": -1.63, "Ta": -1.7}, "in_equilibrium_with": ["solid Si₃N₄ from the Materials Project", "solid TaN from the Materials Project"]}}, "ground_state": {"method": "r²SCAN", "program": "our DFT code", "energy_above_hull_meV_per_atom": 0, "magnetic_order": "none"}, "notes_on_the_results": {"notes": ["Charges from +3 to −1 were calculated, in a supercell of 80 atoms whose images lie 10.3 Å apart. There, at one mean-value k-point, away from Γ, VASP relaxed 60 defect structures with PBEsol, and then, with r²SCAN, the best at each charge that the defect held. A relaxation stops, often at its first step in the second functional, once it is predicted to gain under 4 meV more in the first or 8 meV in the second, and that gain is counted. One that runs out of steps may have up to 50 meV left. The size correction (after Kumagai and Oba) uses a static permittivity of 33 to 56 by axis. Each of two sites of Ta had its own search through the charges. The numbers here are for the site Ta2, on which the defect costs least in r²SCAN, to within 0.05 eV, at a charge of +3.", "Aligned by the mean electrostatic potential, HSE06's valence-band top lies 0.43 eV below r²SCAN's, and its conduction-band bottom 0.22 eV above r²SCAN's, whose gap is 1.58 eV with the supercell's settings. These values leave out spin–orbit coupling, which hardly changes the ground state's gap. Unless it is said below, a deep level stays put while those edges move, so its depth changes by that edge's shift.", "The formation energies and levels are from single points in our DFT code with r²SCAN, at the same k-point, on the structures that VASP relaxed: the perfect cell's and the defect's at charges of +3, +2, +1, 0 and −1. The elements' energies are our DFT code's too, as the chemical potentials are. The structures, the spins, the orbitals that decide which states count and the changes in the larger supercell are VASP's. So are r²SCAN's own gap and band edges above. Any other structure's energy is VASP's, plus the two codes' difference at the nearest of those charges.", "With r²SCAN, VASP also relaxed the states that are stable or nearly so in a larger supercell, of 160 atoms whose images lie 12.9 Å apart, and corrected them likewise. That changed their energies by −0.04 eV at +3, −0.01 eV at +2, −0.14 eV at +1, 0.00 eV at 0 and −0.04 eV at −1. The results include those changes, while the structures and any other state's energy are the first cell's. Counting from the valence-band top, the first cell alone gave (+3/−1) at 1.02 eV.", "The level (+3/−1) takes more than one electron at once (negative U), and there the charge +2 lies 0.06 eV higher, +1 lies 0.44 eV higher and 0 lies 1.01 eV higher by a hydrogen-like estimate.", "At a charge of −1, it has 5 N at 1.75 to 2.39 Å, where Ta had 6 N at 1.95 to 2.26 Å (of which 1 N is now 2.65 Å away). At a charge of +3, it has 5 N at 1.77 to 1.87 Å, where Ta had 6 N at 1.95 to 2.26 Å (of which 1 N is now 2.60 Å away), and lies 0.6 Å off the site, and one N atom has moved 1.4 Å off its site, and two N have formed a bond of 1.28 Å.", "At a charge of +1 it or the atoms near it can rearrange, but the best such structure that was found misses being stable by 0.44 eV where it comes nearest: it has 5 N at 1.80 to 1.91 Å, where Ta had 6 N at 1.95 to 2.26 Å (of which 1 N is now 3.21 Å away), and lies 0.3 Å off the site, and one N atom has moved 0.8 Å away from the defect's site, and two N have formed a bond of 1.46 Å.", "By these energies the crystal can't form from N₂ at 1000 K and 1 bar (−1.03 eV for N), so the growth that needs the least of that gas is taken, whether or not it is the best.", "The levels on the other site are only for information, and are from r²SCAN's energies in the first supercell, counted from HSE06's valence-band top. On Ta1 it costs 0.37 eV more in mid-gap, and has (+3/−1) at 0.96 eV.", "The functionals r²SCAN, HSE06 and DD-RSH-CAM agree that this defect can turn positive (a donor level) or negative (an acceptor level), but not on its charges: in r²SCAN and HSE06 it is stable at a charge of +3 and −1; in DD-RSH-CAM at +3, +2 and −1. A level counts here however deep it is, and needn't dope the crystal. Further charges may be stable in r²SCAN and HSE06. The one level that can be compared is (+3/−1): r²SCAN and HSE06 put it 46% and 50% of the way up their gaps, and differ by 4% of the gap. These results aren't independent: each hybrid starts from r²SCAN's structures and spins and tries no other charge, and r²SCAN takes HSE06's band edges. The programs differ too, since r²SCAN's energies are our DFT code's and a hybrid's are VASP's, which can account for part of any disagreement. In r²SCAN, the two programs put this defect's levels up to 0.04 eV apart, or 1.8% of the gap."]}, "run_times": {"this_property": ["Our DFT code, r²SCAN single point, 7 runs: from 7 s (16 atoms, 48 k-points) to 51 s (80 atoms, 1 k-point, spin-polarised) on 4 vCPUs, summing to 3.3 min.", "Our DFT code, HSE06 single point with band energies (16 atoms, 81 k-points, bands at 10 k-points): 2.4 min on 16 vCPUs (AMD EPYC).", "Our DFT code, r²SCAN single point with band energies (16 atoms, 96 k-points, bands at 4 k-points): 10 s on 4 vCPUs (AMD EPYC).", "Our DFT code, r²SCAN DFPT Γ-point phonons, permittivity and Born charges with their ground state (16 atoms, 80 k-points, further k-points of its own for the field's response): 58 s on 16 vCPUs (Intel Xeon).", "pydefect, finite-size charge corrections, 84 runs: 2 to 4 s each on 4 vCPUs, summing to 3.9 min.", "Its runs, timed or not, include those on the perfect crystal, and any on an element, but not those behind its hull of competing phases."]}}